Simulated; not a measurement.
{"formula": "Ag5PdF8", "space_group": "I-4", "property": "orbital make-up of the electronic states", "method": {"name": "r²SCAN, with Löwdin's projections of the states", "program": "our DFT code", "known_error": "In our tests on 61 crystals, our DFT code and VASP agreed within 0.05 eV on a centre and 1 point on a share nine times in ten, but another choice of orbitals often changes a share by 10 to 60% of itself, and typically moves a centre by 0.1 eV, or by 0.3 for an early metal's d and 0.7 for a metal's p."}, "notes": ["Our DFT code projects the states on free atoms' orbitals, made orthogonal by Löwdin's method, and our own script averages over energy, so counts and shares are approximate.", "A shell's centre is the mean energy of the middle 80% of its filled states, over all its element's atoms, and its marks are the means around their 10% and 90% points. Its count includes its share of the bonds, so a formally empty shell has one too.", "What a shell has below the lowest energy that is counted, as in the 2s bands of N, O and F, is left out, so its count can be short.", "Energies are from the valence-band top, and states are counted down to −12 eV. A shell may have gaps between its marks, so its centre is a mean and needn't be a level. Weight in a distant band can pull a mark far out, and the centre too.", "The shares of the highest filled and the lowest empty state are means over any states that are degenerate with them. Those within 0.3 eV can differ, since a flatter band nearby can outweigh that state.", "The rest of the states lies in shells that aren't named, such as most elements' outer s, or in no orbital, as between the atoms. Most metals' empty p shells aren't projected on, so their neighbours' counts and shares take in part of that weight.", "The remaining notes are on the crystal's structure and ground state.", "r²SCAN can choose the wrong magnetic order, or give one to a crystal that really has none."], "caution": "The crystal's structure or ground state is in some doubt; see the notes after the results.", "structure": {"cell": {"a": 6.834, "c": 7.998}, "sites": [["Ag", "2a", 0, 0, 0], ["Ag", "8g", 0.0883, 0.2456, 0.6085], ["Pd", "2c", 0, 0.5, 0.25], ["F", "8g", 0.0433, 0.2127, 0.266], ["F", "8g", 0.0812, 0.3007, 0.9291]], "relaxed_in": "r²SCAN", "starting_structure": "a calculated one from the Alexandria database"}, "values": {"filled_shells": {"Ag 4d": {"electrons_per_atom": 9.8, "centre_eV": -1.66, "lower_mark_eV": -3.9, "upper_mark_eV": -0.8}, "Pd 4d": {"electrons_per_atom": 8.4, "centre_eV": -1.52, "lower_mark_eV": -5.7, "upper_mark_eV": -0.2}, "F 2p": {"electrons_per_atom": 5.6, "centre_eV": -4.13, "lower_mark_eV": -5.7, "upper_mark_eV": -1.2}}, "shares_within_0.3_eV_of_the_valence_band_top_percent": {"Pd 4d": 60, "F 2p": 18, "Ag 4d": 15, "the rest": 6}, "shares_within_0.3_eV_of_the_conduction_band_bottom_percent": {"Ag 4d": 58, "F 2p": 32, "Pd 4d": 8, "the rest": 3}, "shares_of_the_highest_filled_state_percent": {"Pd 4d": 62, "F 2p": 20, "Ag 4d": 13, "the rest": 6}, "shares_of_the_lowest_empty_state_percent": {"Ag 4d": 54, "F 2p": 28, "Pd 4d": 14, "the rest": 4}, "other_spins_edge_below_the_valence_band_top_eV": 0.17, "other_spins_edge_above_the_conduction_band_bottom_eV": 1.03, "top_and_bottom_have_opposite_spins": false}, "ground_state": {"method": "r²SCAN", "program": "our DFT code", "energy_above_hull_meV_per_atom": 37, "magnetic_order": "ferromagnetic"}, "notes_on_the_results": {"notes": ["The remaining notes are on the crystal's structure and ground state.", "Without a U, the gap in r²SCAN of a compound with moments on an open d shell can be several times too narrow."]}, "run_times": {"this_property": ["Our DFT code, r²SCAN single point with density of states (14 atoms, 6×6×6 k-mesh, 12×12×12 k-mesh for the density of states, spin-polarised): 1.8 min on 16 vCPUs (AMD EPYC)."]}}